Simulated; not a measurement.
{"formula": "Na2SiSe4", "space_group": "C2/m", "property": "spin–orbit splittings at the band edges", "method": {"name": "r²SCAN with spin–orbit coupling", "program": "dft", "known_error": "In our tests on 11 semiconductors with no atom heavier than tellurium, r²SCAN's split-off energies were typically 5% under the measured ones (in Carrier and Wei, arXiv:cond-mat/0403409), while its gaps are usually too narrow, and its spin splittings have had only one test against measurement (Sakano et al., arXiv:1205.3005)."}, "notes": ["The bands, and so the gap, were made self-consistent with spin–orbit coupling, with no atom moved.", "The crystal has an inversion, which with time reversal keeps every level twofold, so no band's spins are split.", "Coordinates of k are in the reciprocal axes of the conventional cell.", "The remaining notes are on the crystal's structure and ground state.", "The gap in r²SCAN+rVV10 is typically 20 to 30% too narrow, by our tests."], "values": {"r²SCAN_gap_without_the_coupling_eV": 1.21, "r²SCAN_gap_with_the_coupling_eV": 1.21, "valence_top_at": "Γ", "conduction_bottom_at": "near k = (0.99, 0.01, −0.49)", "valence_spin_splitting_meV": 0, "valence_spin_splitting_coefficient_α_eV_Å": 0, "conduction_spin_splitting_meV": 0, "conduction_spin_splitting_coefficient_α_eV_Å": 0}, "structure": {"cell": {"a": 12.907, "b": 7.238, "c": 9.018, "beta": 119.25}, "sites": [["Na", "4i", 0.1149, 0, 0.3622], ["Na", "4i", 0.3599, 0, 0.2104], ["Si", "4i", 0.3293, 0, 0.7647], ["Se", "4i", 0.1424, 0, 0.7048], ["Se", "4i", 0.3834, 0, 0.5684], ["Se", "8j", 0.1064, 0.248, 0.0563]], "relaxed_in": "r²SCAN+rVV10", "starting_structure": "a guess, made by putting other elements into another crystal's structure, and relaxing or resizing it with learned potentials"}, "ground_state": {"method": "r²SCAN+rVV10", "program": "dft", "energy_above_hull_meV_per_atom": 68, "magnetic_order": "none"}, "notes_on_the_results": {"notes": ["Without the coupling, neither edge is a threefold level that lies clear of the other bands, so no split-off energy is given."]}, "run_times": {"this_property": ["r²SCAN single point, 2 runs (14 atoms): 21 s (30 k-points) and 32 s (100 k-points) on 4 vCPUs (Intel Xeon).", "r²SCAN single point with band energies, 2 runs (14 atoms, 30 k-points): 11 s (bands at 42 k-points) and 13 s (bands at 73 k-points) on 16 vCPUs (Intel Xeon).", "r²SCAN single point with band energies (14 atoms, 30 k-points, bands at 22 k-points): 27 s on 4 vCPUs (Intel Xeon).", "r²SCAN+SOC single point with band energies (14 atoms, 30 k-points, with a search for the band edges over many further k-points): 28 s on 16 vCPUs (Intel Xeon).", "Together these used 19 vCPU-minutes."]}}